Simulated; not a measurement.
{"formula": "VPd2Au2", "space_group": "I4/mmm", "property": "plasma frequency and Fermi velocity", "method": {"name": "r²SCAN", "program": "The DFT code and BoltzTraP2 26.3.1", "known_error": "In our tests on 28 metals, its plasma frequencies missed the measured ones by 13% in the median and were mostly too high, most of all in the magnets Fe and FeSn, at 1.7 and 2.6 times the measured."}, "notes": ["BoltzTraP2 interpolated the bands from 3087 irreducible k-points. The sums over the Fermi surface are at 300 K, without spin–orbit coupling, averaged over magnetic domains. The plasma frequency is Drude's, unscreened. All electrons are taken to have one mean free path λ, which isn't calculated. Correlations that make electrons heavier are left out.", "These are the figures of the magnetic order that is given, and can change much with that order.", "The remaining notes are on the crystal's structure and ground state.", "r²SCAN can give a metal moments that are too large, or that the real one lacks, and can choose the wrong order."], "caution": "The crystal's structure or ground state is in some doubt; see the notes after the results.", "values": {"plasma_frequency_eV": 4.73, "rms_fermi_velocity_1e5_m_per_s": 4.34, "resistivity_times_mean_free_path_1e-16_ohm_m2": 10.9, "lowest_plasma_frequency_eV": 3.33, "highest_plasma_frequency_eV": 5.3, "resistivity_times_mean_free_path_along_best_axis_1e-16_ohm_m2": 8.85, "resistivity_times_mean_free_path_along_worst_axis_1e-16_ohm_m2": 20.1}, "structure": {"cell": {"a": 2.813, "c": 19.96}, "sites": [["V", "2a", 0, 0, 0], ["Pd", "4e", 0, 0, 0.4101], ["Au", "4e", 0, 0, 0.1954]], "relaxed_in": "r²SCAN", "starting_structure": "a calculated one from the Alexandria database"}, "ground_state": {"method": "r²SCAN", "program": "dft", "energy_above_hull_meV_per_atom": 27, "magnetic_order": "antiferromagnetic"}, "notes_on_the_results": {"notes": ["The plasma frequency is 5.30 eV in the ab plane and 3.33 along c, with a root mean square of 4.73. On their own k-mesh, these sums have 0.72 states per eV and atom at the Fermi level.", "The resistivity times λ is 8.85 × 10⁻¹⁶ Ω m² in the ab plane and 20.1 along c, with a harmonic mean of 10.9.", "The remaining notes are on the crystal's structure and ground state.", "In its magnetic order, a distortion strains the crystal by up to 0.6% and shifts atoms by up to 0.01 Å, which is averaged out in the structure that is given."]}, "run_times": {"this_property": ["r²SCAN single point with band energies, 15 runs (10 atoms, 560 k-points, spin-polarised): from 24 s (bands at 359 k-points) to 52 s (bands at 320 k-points) on 16 vCPUs (AMD EPYC), summing to 9.3 min.", "BoltzTraP2, band interpolation and Boltzmann transport, 4 runs (10 atoms, 20 bands): from 11 s (153 irreducible k-points) to 84 s (3,087 irreducible k-points) on 4 vCPUs (AMD EPYC), summing to 2.2 min.", "Together these used 2.6 vCPU-hours."]}}